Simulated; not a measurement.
{"material": "amorphous Ta₀.₈Mg₀.₂O₂.₂ on Si", "family": "amorphous insulators on silicon, germanium and other cubic channels", "design": {"channel": "Si", "host": "Ta", "guest": "Mg", "share": 0.2, "nitrogen": 0}, "what": "one periodic stack of amorphous Ta₀.₈Mg₀.₂O₂.₂ and Si(001), with two interfaces", "formula": "Mg7Ta28O93Si88", "method": "A stack is periodic, with two abrupt interfaces on Si(001), and has no native oxide, interlayer, hydrogen or fixed charge. The insulator has just enough extra anions to take the electrons of the faces' cut bonds. The insulator was melted and quenched between the faces by the learned potential PET-MAD, with every mass set to 25 u, under restraints that keep the channel whole, its back bonds free of anions, the anions apart and the film unpolarised. Then r²SCAN relaxed it for up to about eight steps at one k-point, with the channel's inner planes held, and lined up the two sides by the potentials at their atoms. The insulator's edges are medians over 6 cells of the glass alone, which PET-MAD quenched and r²SCAN relaxed. They are from PBE0 with 1/ε∞ of exact exchange, in one snapshot of PET-MAD's zero-point and 300 K vibrations. The channel's edges are HSE06's at r²SCAN's lattice, with the valence edge raised as spin–orbit coupling raises r²SCAN's. The code is our DFT code, but for the channel's lattice and spin–orbit shift and the glass's ε∞, which are VASP's.", "check_against_measurements": {"summary": "This method failed its check, against internal photoemission from one group on 12 channels and photoemission from seven groups on silicon. Between channels, a change in the insulator's conduction edge over the channel's valence edge was 0.68 eV off (root mean square), where 0.5 was allowed and predicting no change gives 0.70. A change of insulator was 0.69 eV off for electrons, against 0.64, and 0.87 for holes, against 0.92. Without silica, both were about twice as far off as predicting no change. Against internal photoemission, the conduction edges of insulators other than silica lay 0.5 eV too low on silicon, on average, and 0.5 eV too high on germanium. Barriers for holes were 0.7 eV too high on average, and Al₂O₃'s and HfO₂'s on silicon 0.9 to 2.3 eV too high. Nine of the alloy channels weren't compared, SiGe among them. The channel's gap, which the barrier for electrons subtracts, is unchecked, as are the density, the permittivity and the bonds.", "properties": {}}, "caveats": ["The potential feels no long-range field, and it sets where the ions near the interface end up, and so the interface's dipole. Melting eight pairs again in r²SCAN moved their mean barriers by up to 0.7 eV, and the standard errors leave that out.", "A stack has a gap if r²SCAN gives it over 0.3 eV at its one k-point. The others are averaged in, and the mean is unsound if they are the majority.", "By our own rule, a cell is partly crystallised if its cations' strongest Bragg peak is over half a perfect crystal's. Glassy ones have 0.15 to 0.4 of it, and some lie between.", "The hybrid's gaps of these glasses can miss those of real films by about 2 eV either way. Silica's is 9.9 eV against a measured 8.9 (Afanas'ev and Stesmans, 2000)."], "against_photoemission": "This very pair wasn't compared. In the check's Ta₂O₅ on Si, the barrier for holes is 0.53 eV above one group's measured value. This design may miss by another amount.", "this_stack": {"electron_barrier_ev": 0.511, "hole_barrier_ev": 4.283, "r2scan_gap_at_one_k_point_ev": 0.348}, "mean_of_all_stacks": {"electron_barrier_ev": 0.893, "hole_barrier_ev": 3.902, "percent_with_a_gap": 90.0}, "partly_crystallised": false, "strongest_bragg_peak_of_the_cations": 0.271, "mean_atom_of_the_channel_faces": {"bonds_to_insulator_anions": 2.0, "bonds_to_insulator_cations": 0.0, "bonds_along_the_face": 0.0, "share_with_under_four_bonds": 0.0}, "largest_force_left_ev_angstrom": 0.396, "quench_ps": 14.1, "structure_from_learned_potential": {"lattice_angstrom": [[10.88, 0.0, 0.0], [0.0, 10.88, 0.0], [0.0, 0.0, 32.594]], "sites_fractional": [["Si", 0.9769, 0.9829, 0.4103], ["Si", 0.2695, 0.282, 0.4186], ["Si", 0.0108, 0.5148, 0.4216], ["Si", 0.2109, 0.7294, 0.4206], ["Si", 0.5077, 0.0209, 0.4165], ["Si", 0.7217, 0.2168, 0.414], ["Si", 0.4761, 0.4895, 0.4216], ["Si", 0.7752, 0.7787, 0.4157], ["Si", 0.1224, 0.3812, 0.3771], ["Si", 0.3704, 0.1328, 0.376], ["Si", 0.1216, 0.8706, 0.3739], ["Si", 0.3678, 0.6284, 0.3795], ["Si", 0.6201, 0.3788, 0.379], ["Si", 0.8667, 0.1227, 0.3711], ["Si", 0.6214, 0.8781, 0.3761], ["Si", 0.8746, 0.6241, 0.3771], ["Si", 0.0006, 0.2521, 0.3346], ["Si", 0.2501, 0.0008, 0.3348], ["Si", 0.9976, 0.7449, 0.3331], ["Si", 0.2486, 0.5027, 0.3347], ["Si", 0.4997, 0.2534, 0.3344], ["Si", 0.7446, 0.9953, 0.3316], ["Si", 0.4968, 0.749, 0.3358], ["Si", 0.7481, 0.4991, 0.3357], ["Si", 0.125, 0.125, 0.2921], ["Si", 0.375, 0.375, 0.2921], ["Si", 0.125, 0.625, 0.2921], ["Si", 0.375, 0.875, 0.2921], ["Si", 0.625, 0.125, 0.2921], ["Si", 0.875, 0.375, 0.2921], ["Si", 0.625, 0.625, 0.2921], ["Si", 0.875, 0.875, 0.2921], ["Si", 0.0, 0.0, 0.2503], ["Si", 0.25, 0.25, 0.2503], ["Si", 0.0, 0.5, 0.2503], ["Si", 0.25, 0.75, 0.2503], ["Si", 0.5, 0.0, 0.2503], ["Si", 0.75, 0.25, 0.2503], ["Si", 0.5, 0.5, 0.2503], ["Si", 0.75, 0.75, 0.2503], ["Si", 0.125, 0.375, 0.2086], ["Si", 0.375, 0.125, 0.2086], ["Si", 0.125, 0.875, 0.2086], ["Si", 0.375, 0.625, 0.2086], ["Si", 0.625, 0.375, 0.2086], ["Si", 0.875, 0.125, 0.2086], ["Si", 0.625, 0.875, 0.2086], ["Si", 0.875, 0.625, 0.2086], ["Si", 0.0, 0.25, 0.1669], ["Si", 0.25, 0.0, 0.1669], ["Si", 0.0, 0.75, 0.1669], ["Si", 0.25, 0.5, 0.1669], ["Si", 0.5, 0.25, 0.1669], ["Si", 0.75, 0.0, 0.1669], ["Si", 0.5, 0.75, 0.1669], ["Si", 0.75, 0.5, 0.1669], ["Si", 0.125, 0.125, 0.1252], ["Si", 0.375, 0.375, 0.1252], ["Si", 0.125, 0.625, 0.1252], ["Si", 0.375, 0.875, 0.1252], ["Si", 0.625, 0.125, 0.1252], ["Si", 0.875, 0.375, 0.1252], ["Si", 0.625, 0.625, 0.1252], ["Si", 0.875, 0.875, 0.1252], ["Si", 0.9979, 0.0022, 0.0823], ["Si", 0.2503, 0.2511, 0.0823], ["Si", 0.0039, 0.4961, 0.0844], ["Si", 0.2441, 0.7539, 0.084], ["Si", 0.5041, 0.0002, 0.0847], ["Si", 0.7459, 0.2518, 0.083], ["Si", 0.5004, 0.498, 0.0824], ["Si", 0.7493, 0.751, 0.0834], ["Si", 0.1304, 0.3796, 0.0394], ["Si", 0.382, 0.1255, 0.0437], ["Si", 0.1169, 0.8741, 0.0402], ["Si", 0.3714, 0.6274, 0.0442], ["Si", 0.6186, 0.369, 0.039], ["Si", 0.8717, 0.1286, 0.0409], ["Si", 0.6326, 0.8836, 0.0414], ["Si", 0.8708, 0.6156, 0.0455], ["Si", 0.9766, 0.2773, 0.0019], ["Si", 0.2765, 0.9799, 0.0052], ["Si", 0.0031, 0.7204, 0.0028], ["Si", 0.2316, 0.5331, 0.9981], ["Si", 0.5122, 0.2245, 0.9951], ["Si", 0.7327, 0.027, 0.9953], ["Si", 0.4779, 0.7771, 0.0077], ["Si", 0.7678, 0.4774, 0.0012], ["Ta", 0.2949, 0.5439, 0.8941], ["Mg", 0.2147, 0.1352, 0.6682], ["O", 0.5706, 0.3875, 0.6127], ["O", 0.5187, 0.5661, 0.4616], ["O", 0.6928, 0.7377, 0.8969], ["O", 0.0434, 0.6959, 0.5381], ["O", 0.7108, 0.5369, 0.9602], ["O", 0.1392, 0.676, 0.7245], ["O", 0.9324, 0.7436, 0.9612], ["O", 0.0454, 0.9591, 0.5168], ["Ta", 0.746, 0.685, 0.6628], ["Ta", 0.7334, 0.4142, 0.8499], ["O", 0.5373, 0.4755, 0.7241], ["Ta", 0.115, 0.1019, 0.9269], ["O", 0.0566, 0.5329, 0.7975], ["O", 0.8468, 0.6267, 0.6208], ["Ta", 0.7109, 0.4356, 0.7382], ["O", 0.2809, 0.5069, 0.9518], ["O", 0.6159, 0.1198, 0.4285], ["O", 0.2694, 0.855, 0.5523], ["O", 0.1063, 0.9411, 0.7041], ["Mg", 0.7854, 0.7204, 0.847], ["O", 0.5421, 0.7166, 0.9684], ["O", 0.4073, 0.7134, 0.5991], ["O", 0.5671, 0.5535, 0.5518], ["O", 0.0831, 0.5269, 0.5978], ["O", 0.6786, 0.253, 0.8405], ["Ta", 0.6192, 0.2481, 0.5832], ["O", 0.5982, 0.6133, 0.6446], ["O", 0.7235, 0.4758, 0.4899], ["O", 0.0529, 0.0507, 0.4457], ["Ta", 0.0729, 0.7855, 0.6873], ["O", 0.8878, 0.3871, 0.7423], ["O", 0.4048, 0.8343, 0.8278], ["O", 0.1492, 0.7848, 0.798], ["O", 0.9121, 0.8292, 0.8729], ["O", 0.1056, 0.5118, 0.8876], ["Mg", 0.9968, 0.0532, 0.7342], ["O", 0.671, 0.8452, 0.6564], ["O", 0.6279, 0.4781, 0.8869], ["O", 0.6764, 0.2799, 0.7162], ["Ta", 0.3862, 0.5471, 0.7197], ["O", 0.3375, 0.4698, 0.5895], ["O", 0.0329, 0.2156, 0.9597], ["O", 0.1106, 0.6246, 0.435], ["O", 0.442, 0.6337, 0.899], ["Ta", 0.639, 0.6393, 0.5007], ["O", 0.2182, 0.1215, 0.5349], ["O", 0.8571, 0.5523, 0.8418], ["Ta", 0.1934, 0.6179, 0.7813], ["O", 0.8434, 0.0609, 0.7038], ["O", 0.2406, 0.0515, 0.9623], ["O", 0.796, 0.2499, 0.4551], ["Ta", 0.1025, 0.1387, 0.4951], ["O", 0.7924, 0.9899, 0.9508], ["O", 0.2772, 0.0166, 0.6217], ["O", 0.375, 0.3819, 0.4328], ["O", 0.6407, 0.7026, 0.8109], ["O", 0.4368, 0.9669, 0.4546], ["Ta", 0.5321, 0.802, 0.7865], ["Mg", 0.4074, 0.8577, 0.4963], ["O", 0.7191, 0.2714, 0.538], ["O", 0.7257, 0.7213, 0.4579], ["Mg", 0.0371, 0.7686, 0.9162], ["O", 0.7019, 0.1437, 0.621], ["O", 0.0333, 0.9487, 0.9311], ["O", 0.9798, 0.2367, 0.5138], ["Ta", 0.9202, 0.5959, 0.5677], ["O", 0.8745, 0.378, 0.987], ["O", 0.385, 0.6856, 0.7546], ["Ta", 0.491, 0.5508, 0.6002], ["O", 0.4314, 0.9407, 0.7436], ["O", 0.076, 0.1961, 0.7061], ["O", 0.4738, 0.1088, 0.8691], ["O", 0.4453, 0.2665, 0.9546], ["O", 0.9576, 0.4494, 0.4623], ["O", 0.2024, 0.2392, 0.4606], ["O", 0.0821, 0.3015, 0.8269], ["Ta", 0.6004, 0.0989, 0.8346], ["Ta", 0.2432, 0.8166, 0.8456], ["O", 0.9816, 0.1053, 0.8784], ["O", 0.3421, 0.1709, 0.7082], ["Ta", 0.1363, 0.8223, 0.5174], ["Mg", 0.3849, 0.239, 0.9002], ["Ta", 0.9844, 0.3365, 0.6976], ["O", 0.0065, 0.0688, 0.7925], ["O", 0.7344, 0.0254, 0.8668], ["Ta", 0.3016, 0.8442, 0.6147], ["O", 0.353, 0.4006, 0.8763], ["O", 0.2105, 0.275, 0.6252], ["Ta", 0.3859, 0.1042, 0.7568], ["O", 0.7903, 0.6639, 0.539], ["O", 0.4755, 0.1741, 0.5709], ["O", 0.2361, 0.7931, 0.4689], ["O", 0.2718, 0.4706, 0.7521], ["O", 0.6859, 0.4513, 0.7934], ["O", 0.8617, 0.2888, 0.6621], ["O", 0.399, 0.848, 0.6646], ["Ta", 0.1131, 0.1278, 0.8302], ["O", 0.6229, 0.1247, 0.9851], ["O", 0.8806, 0.8804, 0.4289], ["O", 0.5398, 0.7678, 0.5155], ["Ta", 0.6035, 0.6266, 0.9236], ["Ta", 0.5412, 0.8976, 0.692], ["O", 0.8812, 0.3489, 0.8734], ["Ta", 0.8697, 0.9777, 0.898], ["Ta", 0.8386, 0.3569, 0.4985], ["O", 0.8989, 0.4409, 0.5505], ["Ta", 0.0081, 0.446, 0.8481], ["O", 0.6019, 0.782, 0.73], ["O", 0.122, 0.6329, 0.9908], ["O", 0.2555, 0.1205, 0.7938], ["O", 0.7617, 0.576, 0.7082], ["O", 0.1799, 0.9711, 0.8564], ["O", 0.2766, 0.6138, 0.8323], ["Mg", 0.3021, 0.1617, 0.5832], ["O", 0.3254, 0.538, 0.6655], ["O", 0.5201, 0.1712, 0.7837], ["O", 0.6097, 0.9488, 0.8015], ["O", 0.9054, 0.7701, 0.6845], ["Ta", 0.7337, 0.1586, 0.6788], ["O", 0.3748, 0.8744, 0.9909], ["O", 0.2093, 0.1856, 0.8879], ["O", 0.0909, 0.4522, 0.6765], ["Ta", 0.2036, 0.4484, 0.6269], ["O", 0.5845, 0.0632, 0.6904], ["O", 0.2023, 0.7371, 0.8949], ["O", 0.1554, 0.7739, 0.6349]]}, "structure_after_r2scan": {"lattice_angstrom": [[10.88, 0.0, 0.0], [0.0, 10.88, 0.0], [0.0, 0.0, 32.594]], "sites_fractional": [["Si", 0.98, 0.9816, 0.4105], ["Si", 0.2768, 0.2822, 0.4176], ["Si", 0.0198, 0.516, 0.4192], ["Si", 0.2186, 0.7279, 0.4201], ["Si", 0.5136, 0.0212, 0.4165], ["Si", 0.7256, 0.2162, 0.4126], ["Si", 0.4826, 0.488, 0.4218], ["Si", 0.7799, 0.7774, 0.4155], ["Si", 0.1282, 0.3796, 0.3765], ["Si", 0.3748, 0.1316, 0.3762], ["Si", 0.1265, 0.8712, 0.3747], ["Si", 0.3743, 0.628, 0.3798], ["Si", 0.624, 0.3787, 0.3788], ["Si", 0.871, 0.1217, 0.3709], ["Si", 0.6249, 0.8767, 0.3768], ["Si", 0.878, 0.6239, 0.377], ["Si", 0.0023, 0.2526, 0.3341], ["Si", 0.252, 0.0021, 0.3346], ["Si", 0.0005, 0.7467, 0.3332], ["Si", 0.2518, 0.504, 0.3344], ["Si", 0.5013, 0.254, 0.3342], ["Si", 0.746, 0.9957, 0.3317], ["Si", 0.4995, 0.7503, 0.3355], ["Si", 0.75, 0.5, 0.3353], ["Si", 0.125, 0.125, 0.2921], ["Si", 0.375, 0.375, 0.2921], ["Si", 0.125, 0.625, 0.2921], ["Si", 0.375, 0.875, 0.2921], ["Si", 0.625, 0.125, 0.2921], ["Si", 0.875, 0.375, 0.2921], ["Si", 0.625, 0.625, 0.2921], ["Si", 0.875, 0.875, 0.2921], ["Si", 0.0, 0.0, 0.2503], ["Si", 0.25, 0.25, 0.2503], ["Si", 0.0, 0.5, 0.2503], ["Si", 0.25, 0.75, 0.2503], ["Si", 0.5, 0.0, 0.2503], ["Si", 0.75, 0.25, 0.2503], ["Si", 0.5, 0.5, 0.2503], ["Si", 0.75, 0.75, 0.2503], ["Si", 0.125, 0.375, 0.2086], ["Si", 0.375, 0.125, 0.2086], ["Si", 0.125, 0.875, 0.2086], ["Si", 0.375, 0.625, 0.2086], ["Si", 0.625, 0.375, 0.2086], ["Si", 0.875, 0.125, 0.2086], ["Si", 0.625, 0.875, 0.2086], ["Si", 0.875, 0.625, 0.2086], ["Si", 0.0, 0.25, 0.1669], ["Si", 0.25, 0.0, 0.1669], ["Si", 0.0, 0.75, 0.1669], ["Si", 0.25, 0.5, 0.1669], ["Si", 0.5, 0.25, 0.1669], ["Si", 0.75, 0.0, 0.1669], ["Si", 0.5, 0.75, 0.1669], ["Si", 0.75, 0.5, 0.1669], ["Si", 0.125, 0.125, 0.1252], ["Si", 0.375, 0.375, 0.1252], ["Si", 0.125, 0.625, 0.1252], ["Si", 0.375, 0.875, 0.1252], ["Si", 0.625, 0.125, 0.1252], ["Si", 0.875, 0.375, 0.1252], ["Si", 0.625, 0.625, 0.1252], ["Si", 0.875, 0.875, 0.1252], ["Si", 0.0001, 0.9995, 0.0823], ["Si", 0.2493, 0.2523, 0.0814], ["Si", 0.0045, 0.496, 0.0832], ["Si", 0.2454, 0.7506, 0.0827], ["Si", 0.4993, 0.0014, 0.0856], ["Si", 0.7485, 0.2491, 0.0837], ["Si", 0.4989, 0.4979, 0.0819], ["Si", 0.7508, 0.7482, 0.0837], ["Si", 0.1278, 0.3784, 0.0363], ["Si", 0.3761, 0.1215, 0.0427], ["Si", 0.1151, 0.8692, 0.0387], ["Si", 0.3701, 0.6241, 0.0407], ["Si", 0.6159, 0.362, 0.0406], ["Si", 0.8738, 0.1252, 0.0413], ["Si", 0.6246, 0.8777, 0.0448], ["Si", 0.8712, 0.6148, 0.0433], ["Si", 0.9735, 0.2715, 0.9994], ["Si", 0.2716, 0.9755, 0.0034], ["Si", 0.0024, 0.7189, 0.9992], ["Si", 0.2287, 0.5322, 0.9941], ["Si", 0.5149, 0.215, 0.9966], ["Si", 0.7276, 0.0166, 0.0023], ["Si", 0.4771, 0.7775, 0.0057], ["Si", 0.7655, 0.467, 0.0043], ["Ta", 0.3231, 0.514, 0.8913], ["Mg", 0.2767, 0.1374, 0.6691], ["O", 0.5975, 0.3793, 0.614], ["O", 0.5292, 0.5585, 0.4633], ["O", 0.722, 0.7558, 0.9023], ["O", 0.0639, 0.6928, 0.5433], ["O", 0.6986, 0.5265, 0.9638], ["O", 0.1942, 0.6517, 0.7202], ["O", 0.934, 0.7437, 0.9553], ["O", 0.0725, 0.9501, 0.5168], ["Ta", 0.7737, 0.6615, 0.6682], ["Ta", 0.778, 0.3866, 0.8528], ["O", 0.5874, 0.4403, 0.7276], ["Ta", 0.1041, 0.0962, 0.9224], ["O", 0.1213, 0.5009, 0.7878], ["O", 0.8456, 0.5996, 0.6213], ["Ta", 0.7576, 0.4004, 0.7411], ["O", 0.2871, 0.498, 0.9488], ["O", 0.6208, 0.1212, 0.429], ["O", 0.2971, 0.8482, 0.5527], ["O", 0.1414, 0.9057, 0.7046], ["Mg", 0.8175, 0.6636, 0.8507], ["O", 0.5469, 0.726, 0.9648], ["O", 0.4489, 0.7126, 0.6016], ["O", 0.5958, 0.5557, 0.5572], ["O", 0.1044, 0.5159, 0.6011], ["O", 0.6917, 0.2383, 0.8616], ["Ta", 0.6463, 0.243, 0.5824], ["O", 0.6051, 0.5937, 0.6594], ["O", 0.7391, 0.4732, 0.4912], ["O", 0.0521, 0.0501, 0.447], ["Ta", 0.1113, 0.7551, 0.6856], ["O", 0.9368, 0.3567, 0.7445], ["O", 0.4485, 0.8108, 0.8257], ["O", 0.2041, 0.7542, 0.7926], ["O", 0.9421, 0.773, 0.8749], ["O", 0.1439, 0.4831, 0.8768], ["Mg", 0.0396, 0.0281, 0.7289], ["O", 0.7063, 0.8199, 0.6558], ["O", 0.7188, 0.5178, 0.8828], ["O", 0.7293, 0.2495, 0.7157], ["Ta", 0.4578, 0.5375, 0.7121], ["O", 0.3638, 0.4716, 0.5852], ["O", 0.023, 0.2131, 0.9553], ["O", 0.1169, 0.6249, 0.4347], ["O", 0.4803, 0.5964, 0.8971], ["Ta", 0.6515, 0.6327, 0.5009], ["O", 0.2335, 0.1195, 0.5348], ["O", 0.9032, 0.5137, 0.8281], ["Ta", 0.2586, 0.5907, 0.7752], ["O", 0.8945, 0.0338, 0.6936], ["O", 0.225, 0.0417, 0.9612], ["O", 0.8031, 0.2518, 0.4534], ["Ta", 0.1162, 0.1339, 0.4948], ["O", 0.7863, 0.9484, 0.9624], ["O", 0.3181, 0.0139, 0.6217], ["O", 0.3801, 0.3824, 0.4334], ["O", 0.6822, 0.6775, 0.8112], ["O", 0.4454, 0.9679, 0.4555], ["Ta", 0.5859, 0.7909, 0.7878], ["Mg", 0.4244, 0.8532, 0.496], ["O", 0.7408, 0.2715, 0.5372], ["O", 0.7335, 0.7178, 0.4583], ["Mg", 0.0796, 0.7494, 0.9158], ["O", 0.7439, 0.1405, 0.617], ["O", 0.0273, 0.9351, 0.9279], ["O", 0.992, 0.2313, 0.5132], ["Ta", 0.9342, 0.5911, 0.5685], ["O", 0.8695, 0.3726, 0.9855], ["O", 0.443, 0.669, 0.7497], ["Ta", 0.5136, 0.5428, 0.6046], ["O", 0.4886, 0.9303, 0.7458], ["O", 0.1254, 0.1735, 0.7043], ["O", 0.5036, 0.0668, 0.8767], ["O", 0.4523, 0.2554, 0.955], ["O", 0.9706, 0.447, 0.4603], ["O", 0.2117, 0.2349, 0.4597], ["O", 0.1187, 0.2666, 0.8169], ["Ta", 0.6393, 0.075, 0.8468], ["Ta", 0.2851, 0.7879, 0.8422], ["O", 0.0139, 0.0852, 0.87], ["O", 0.3964, 0.1623, 0.713], ["Ta", 0.1594, 0.8122, 0.5193], ["Mg", 0.3986, 0.2017, 0.9023], ["Ta", 0.0356, 0.3166, 0.699], ["O", 0.0399, 0.0338, 0.7866], ["O", 0.7697, 0.9947, 0.8789], ["Ta", 0.3397, 0.8414, 0.6145], ["O", 0.3805, 0.3672, 0.8774], ["O", 0.2516, 0.2672, 0.6239], ["Ta", 0.4346, 0.091, 0.7619], ["O", 0.8105, 0.6608, 0.5389], ["O", 0.505, 0.1645, 0.5705], ["O", 0.2507, 0.7845, 0.4692], ["O", 0.3397, 0.4572, 0.7426], ["O", 0.7255, 0.386, 0.7963], ["O", 0.9139, 0.274, 0.6623], ["O", 0.4374, 0.8491, 0.6653], ["Ta", 0.1343, 0.0912, 0.8279], ["O", 0.6264, 0.1163, 0.9864], ["O", 0.8823, 0.8807, 0.4292], ["O", 0.552, 0.7602, 0.5169], ["Ta", 0.6258, 0.6305, 0.9252], ["Ta", 0.5837, 0.8857, 0.6927], ["O", 0.9299, 0.323, 0.8686], ["Ta", 0.8564, 0.8825, 0.9126], ["Ta", 0.8581, 0.3545, 0.4958], ["O", 0.9238, 0.4408, 0.5477], ["Ta", 0.0519, 0.4156, 0.8359], ["O", 0.6599, 0.7753, 0.7312], ["O", 0.1211, 0.6348, 0.981], ["O", 0.2976, 0.0873, 0.7944], ["O", 0.8015, 0.5457, 0.7121], ["O", 0.2101, 0.9356, 0.852], ["O", 0.3274, 0.5857, 0.8292], ["Mg", 0.33, 0.1533, 0.5806], ["O", 0.3716, 0.5193, 0.66], ["O", 0.564, 0.1478, 0.7947], ["O", 0.6599, 0.9305, 0.8087], ["O", 0.9417, 0.7319, 0.6831], ["Ta", 0.785, 0.1406, 0.6737], ["O", 0.3743, 0.8743, 0.9883], ["O", 0.2274, 0.1576, 0.8876], ["O", 0.139, 0.4349, 0.6781], ["Ta", 0.2358, 0.4401, 0.625], ["O", 0.6346, 0.046, 0.686], ["O", 0.2396, 0.7088, 0.8918], ["O", 0.197, 0.7636, 0.6335]]}, "definitions": "The barrier for holes is the channel's valence edge less the insulator's, and that for electrons is the insulator's conduction edge less the channel's. By our own rule, the glass's valence edge passes over one filled level for every 20 anions, which in oxides usually puts it 0.2 to 0.7 eV under the highest, and with nitrogen can put it further. Its conduction edge passes over up to as many empty levels that are spread over fewer than ten atoms.", "run_times": ["r²SCAN and HSE06 on the channel's crystal in our DFT code (8 atoms): 26 s on 16 vCPUs (Intel Xeon).", "melt, quench and vibrations of the glass with PET-MAD, 6 runs (96 atoms): 1,979 to 2,067 s each on 4 vCPUs (AMD EPYC).", "r²SCAN relaxation of the glass in our DFT code, 6 runs (96 atoms): 147 to 316 s each on 16 vCPUs (AMD EPYC).", "levels of the glass in our DFT code, once with HSE06 and twice with dielectric-dependent PBE0, 6 runs (96 atoms): 260 to 437 s each on 16 vCPUs (AMD EPYC, Intel Xeon).", "melt and quench of the insulator on the channel with PET-MAD, 10 runs (216 atoms): 671 to 1,313 s each on 16 vCPUs (AMD EPYC).", "r²SCAN relaxation of the stack in our DFT code, 10 runs (216 atoms): 101 to 351 s each on 16 vCPUs (AMD EPYC, Intel Xeon)."]}